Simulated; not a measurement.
{"formula": "Tl4Mg3MnF12", "space_group": "Im-3m", "property": "orbital make-up of the electronic states", "method": {"name": "r²SCAN+U (U = 1.7 eV on Mn), with Löwdin's projections of the states", "program": "our DFT code", "known_error": "In our tests on eleven compounds of Cr to Ni, VASP's U, which acts on other orbitals than our DFT code's, gave the d states 1 to 9 points more of the valence edge, in one made the lowest empty state another band's, and moved the d states' centre up by up to 0.4 eV and the anion's p down by up to 0.6 in the five where those were compared, while another choice of orbitals often changes a share by 10 to 60% of itself."}, "notes": ["Our DFT code projects the states on free atoms' orbitals, made orthogonal by Löwdin's method, and our own script averages over energy, so counts and shares are approximate.", "A shell's centre is the mean energy of the middle 80% of its filled states, over all its element's atoms, and its marks are the means around their 10% and 90% points. Its count includes its share of the bonds, so a formally empty shell has one too.", "What a shell has below the lowest energy that is counted, as in the 2s bands of N, O and F, is left out, so its count can be short.", "Energies are from the valence-band top, and states are counted down to −12 eV, or −17 for Tl 6s. A shell may have gaps between its marks, so its centre is a mean and needn't be a level. Weight in a distant band can pull a mark far out, and the centre too.", "The U lowers the filled states of the shell that it acts on and raises the empty ones, so these figures depend on its size.", "The shares of the highest filled and the lowest empty state are means over any states that are degenerate with them. Those within 0.3 eV can differ, since a flatter band nearby can outweigh that state.", "The rest of the states lies in shells that aren't named, such as most elements' outer s, or in no orbital, as between the atoms. Most metals' empty p shells aren't projected on, so their neighbours' counts and shares take in part of that weight.", "These states are calculated without spin–orbit coupling, which would split Tl 6p.", "The remaining notes are on the crystal's structure and ground state.", "In our tests on five chlorides and bromides, the gap in r²SCAN with a U was up to 1.5 eV too narrow. We have tested no fluoride, whose gap may be several eV too narrow.", "With spin–orbit coupling a gap in r²SCAN+U is usually too narrow, so it needn't be nearer the real one than the gap without.", "r²SCAN+U can choose the wrong magnetic order, or give one to a crystal that really has none."], "caution": "The crystal's structure or ground state is in some doubt; see the notes after the results.", "structure": {"cell": {"a": 8.241}, "sites": [["Tl", "8c", 0.25, 0.25, 0.25], ["Mg", "6b", 0, 0.5, 0.5], ["Mn", "2a", 0, 0, 0], ["F", "12d", 0.25, 0, 0.5], ["F", "12e", 0.2588, 0, 0]], "relaxed_in": "r²SCAN+U (U = 1.7 eV on Mn)", "starting_structure": "a calculated one from the Alexandria database"}, "values": {"filled_shells": {"Tl 6s": {"electrons_per_atom": 1.9, "centre_eV": -2.35, "lower_mark_eV": -5.3, "upper_mark_eV": -0.6}, "Tl 6p": {"electrons_per_atom": 0.5, "centre_eV": -3.94, "lower_mark_eV": -5.0, "upper_mark_eV": -2.2}, "Mn 3d": {"electrons_per_atom": 5.1, "centre_eV": -1.47, "lower_mark_eV": -4.8, "upper_mark_eV": 0.0}, "F 2p": {"electrons_per_atom": 5.7, "centre_eV": -3.58, "lower_mark_eV": -5.1, "upper_mark_eV": -2.2}}, "shares_within_0.3_eV_of_the_valence_band_top_percent": {"Mn 3d": 71, "F 2p": 26, "the rest": 3}, "shares_within_0.3_eV_of_the_conduction_band_bottom_percent": {"Tl 6p": 74, "F 2p": 7, "Tl 6s": 1, "the rest": 17}, "shares_of_the_highest_filled_state_percent": {"Mn 3d": 71, "F 2p": 27, "the rest": 2}, "shares_of_the_lowest_empty_state_percent": {"Tl 6p": 75, "F 2p": 7, "the rest": 19}, "other_spins_edge_below_the_valence_band_top_eV": 0.47, "other_spins_edge_above_the_conduction_band_bottom_eV": 0.19, "top_and_bottom_have_opposite_spins": false}, "ground_state": {"method": "r²SCAN+U", "program": "our DFT code", "energy_above_hull_meV_per_atom": 2, "magnetic_order": "ferromagnetic", "kind_of_order_is_decided_in_this_method": false}, "notes_on_the_results": {"notes": ["The remaining notes are on the crystal's structure and ground state.", "The magnetic order is undecided, since the lowest states are too close to rank with confidence. The spins lie 7.1 Å or more apart and hardly couple, so they would be paramagnetic at all but the lowest temperatures.", "The gap depends on the order: in r²SCAN+U and on the same k-points, another state, with opposed spins and no net moment, has a gap that is 0.09 eV wider."]}, "run_times": {"this_property": ["Our DFT code, r²SCAN+U single point with density of states (20 atoms, 5×5×5 k-mesh, 10×10×10 k-mesh for the density of states, spin-polarised): 33 s on 16 vCPUs (Intel Xeon)."]}}